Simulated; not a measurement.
{"formula": "Cs3Bi2F9", "space_group": "P321", "property": "orbital make-up of the electronic states", "method": {"name": "r²SCAN, with Löwdin's projections of the states", "program": "our DFT code", "known_error": "In our tests on 61 crystals, our DFT code and VASP agreed within 0.05 eV on a centre and 1 point on a share nine times in ten, but another choice of orbitals often changes a share by 10 to 60% of itself, and typically moves a centre by 0.1 eV, or by 0.3 for an early metal's d and 0.7 for a metal's p."}, "notes": ["Our DFT code projects the states on free atoms' orbitals, made orthogonal by Löwdin's method, and our own script averages over energy, so counts and shares are approximate.", "A shell's centre is the mean energy of the middle 80% of its filled states, over all its element's atoms, and its marks are the means around their 10% and 90% points. Its count includes its share of the bonds, so a formally empty shell has one too.", "What a shell has below the lowest energy that is counted, as in the 2s bands of N, O and F, is left out, so its count can be short.", "Energies are from the valence-band top, and states are counted down to −12 eV, or −17 for Cs 5p and Bi 6s. A shell may have gaps between its marks, so its centre is a mean and needn't be a level. Weight in a distant band can pull a mark far out, and the centre too.", "The shares of the highest filled and the lowest empty state are means over any states that are degenerate with them. Those within 0.3 eV can differ, since a flatter band nearby can outweigh that state.", "The rest of the states lies in shells that aren't named, such as most elements' outer s, or in no orbital, as between the atoms. Most metals' empty p shells aren't projected on, so their neighbours' counts and shares take in part of that weight.", "The empty d shell of Cs isn't projected on, so the other atoms' shares take in part of that weight.", "These states are calculated without spin–orbit coupling, which would split Bi 6p and Cs 5p.", "The remaining notes are on the crystal's structure and ground state.", "Without spin–orbit coupling, the gap in r²SCAN of a compound of Pb, Bi or Po can be far wider than the real one, as it is in PbTe and Bi₂Te₃.", "With spin–orbit coupling a gap in r²SCAN is usually too narrow, so it needn't be nearer the real one than the gap without."], "structure": {"cell": {"a": 7.107, "c": 8.028}, "sites": [["Cs", "1a", 0, 0, 0], ["Cs", "2d", "1/3", "2/3", 0.3727], ["Bi", "2d", "1/3", "2/3", 0.8653], ["F", "3e", 0.4095, 0, 0], ["F", "6g", 0.124, 0.7148, 0.7021]], "relaxed_in": "r²SCAN", "starting_structure": "a calculated one, made by putting other elements into a structure from the Materials Project or the Crystallography Open Database and relaxing it with the learned potential PET-OMat"}, "values": {"filled_shells": {"Cs 5p": {"electrons_per_atom": 6.0, "centre_eV": -6.48, "lower_mark_eV": -6.6, "upper_mark_eV": -5.8}, "Bi 6s": {"electrons_per_atom": 1.8, "centre_eV": -7.54, "lower_mark_eV": -9.5, "upper_mark_eV": -0.6}, "Bi 6p": {"electrons_per_atom": 1.0, "centre_eV": -4.16, "lower_mark_eV": -5.1, "upper_mark_eV": -2.4}, "F 2p": {"electrons_per_atom": 5.7, "centre_eV": -2.89, "lower_mark_eV": -4.5, "upper_mark_eV": -2.1}}, "shares_within_0.3_eV_of_the_valence_band_top_percent": {"F 2p": 69, "Bi 6s": 27, "Bi 6p": 2, "the rest": 2}, "shares_within_0.3_eV_of_the_conduction_band_bottom_percent": {"Bi 6p": 62, "F 2p": 13, "Bi 6s": 1, "the rest": 24}, "shares_of_the_highest_filled_state_percent": {"F 2p": 69, "Bi 6s": 28, "Bi 6p": 1, "the rest": 1}, "shares_of_the_lowest_empty_state_percent": {"Bi 6p": 58, "F 2p": 12, "the rest": 30}}, "ground_state": {"method": "r²SCAN", "program": "our DFT code", "energy_above_hull_meV_per_atom": 37, "magnetic_order": "none"}, "notes_on_the_results": {"notes": ["The highest energy at which Cs 5p holds most of the states is −6.25 eV, and the next band begins 1.55 eV above that."]}, "run_times": {"this_property": ["Our DFT code, r²SCAN single point with density of states (14 atoms, 48 k-points, 567-point k-mesh for the density of states): 46 s on 16 vCPUs (Intel Xeon)."]}}